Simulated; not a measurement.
{"formula": "Mg2ZnNiO4", "space_group": "P2/m", "property": "altermagnetism and spin splitting", "method": {"name": "r²SCAN+U (U = 2.4 eV on Ni)", "program": "dft", "known_error": "Its classing of a given order agreed with a second analysis for all 137 antiferromagnets in our tests, so it is as sure as the calculated order and structure."}, "notes": ["These values belong to the calculated collinear order, which may well not be the real one, and another order would have others.", "The remaining notes are on the crystal's structure and ground state.", "In our tests on oxides of divalent Mn or Ni, the gap in r²SCAN with a U was mostly too narrow, by up to 1.8 eV.", "r²SCAN+U can choose the wrong magnetic order, or give one to a crystal that really has none."], "structure": {"cell": {"a": 5.14, "b": 2.988, "c": 5.175, "beta": 109.62}, "sites": [["Mg", "1a", 0, 0, 0], ["Mg", "1f", 0, 0.5, 0.5], ["Zn", "1e", 0.5, 0.5, 0], ["Ni", "1g", 0.5, 0, 0.5], ["O", "2m", 0.2444, 0, 0.7465], ["O", "2n", 0.2458, 0.5, 0.2504]], "relaxed_in": "r²SCAN+U (U = 2.4 eV on Ni)", "starting_structure": "a calculated one from the Alexandria database"}, "values": {"is_altermagnet": false, "largest_spin_moment_within_a_sphere_μB": 1.7}, "ground_state": {"method": "r²SCAN+U", "program": "dft", "energy_above_hull_meV_per_atom": 35, "magnetic_order": "antiferromagnetic"}, "notes_on_the_results": {"notes": ["In the calculated order, spins are parallel out to 2.99 Å, and opposed in all of the Ni–Ni pairs at 5.14 Å and in all at 5.17 Å. The real crystal's pattern can be another.", "It isn't an altermagnet, since a translation takes one spin's atoms to the other's, which makes the two spins' bands the same at every k-point. None of the orders that were searched is one."]}}